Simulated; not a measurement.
{"what": "The passage of one Re atom through monolayer 1H-MoSe₂ with one Mo vacancy.", "series": ["Metals through monolayer 1H-MoSe₂ with one Mo vacancy (the metal changes)", "Re through openings in monolayer 1H-MoSe₂ (the opening changes)", "Re through sheets with one metal vacancy (the sheet changes)"], "method": "Plane-wave PAW DFT in our DFT code, with a smooth cutoff about 450 eV, Gaussian smearing of 0.01 eV, a dipole correction and a search for lower electronic states at each minimum and top. Structures, and every value that names no other method, are from r²SCAN+rVV10 on Γ alone, at its own lattice constant. The values of HSE06+rVV10, rev-vdW-DF2, RPBE are single points at those structures, and not their own minima or saddles. HSE06's rVV10 has our DFT code's own fitted damping. RPBE has no dispersion. Each value under energies includes the change that r²SCAN+rVV10 gave on a Γ-centred 3×3 k-mesh. The periodic cell is neutral, with one guest, and the sheet free-standing, with no substrate, metal film or field. Energies are static, with no zero-point or thermal terms, and with collinear spin and no spin–orbit coupling.", "search": "The learned potential PET-MAD-S 1.6 proposed the structures: it dropped the atom on up to ten spots of each face (or of one, where they're alike) and put it at 16 random places in the sheet, all within 2.5 Å of the defect's middle. The minima and tops given here were then relaxed in r²SCAN+rVV10, with every atom free and the cell fixed, the tops by a climbing elastic band. The atom was also dropped into the widest channel in r²SCAN+rVV10 itself. The path is the lowest over all those hops, which may be joined through copies by symmetry. Hops that looked far lower than the highest weren't climbed. No path was tried on which the atom stays behind in place of one of the sheet's, so a lower route may exist.", "lab_check": "The barriers are unchecked, as we found no measured one for a metal's passage through a known opening. Against related measurements, mostly on supported sheets or bulk crystals, r²SCAN+rVV10 missed two of our marks. Taking a top under the free atom's energy plus 0.3 eV as passable, it gave 4 of 5 reported outcomes (3 of them inferred with DFT's help), but not the only one that was blocked, Au at bilayer silica. For K on graphene it gave a binding 46% (0.46 eV) stronger, and a height just over 7% lower, than those on graphite, against marks of 25% and 7%. It met our marks on 6 bond lengths in graphene's holes (1.2% off on average; 4 are EXAFS fits of N-doped carbon powders) and on adatoms' sites and magnetism (5 of 6 right, but not Co's site).", "known_errors": "The search can miss a lower path or minimum. A second one, with other random starts and twice the effort, moved 5 of 58 random cases' barriers by over 0.1 eV: one down by 0.4 eV (53%), and four up by 8 to 14%. Another learned potential led DFT to a barrier over 0.1 eV lower in 2 of 27 (by 4 to 5%), and to such a deeper minimum in 1 of 28 (by 7% of its binding). Cells about twice as large moved 10 barriers by 0.05 eV on average (1.5% of their mean, but 45% of the smallest), and their binding energies by up to 7%, though the cases that depend most on the k-mesh weren't among them. In 4 cases VASP, on the same structures, differed by up to 0.02 eV in the barrier (at most 8%) and up to 0.13 eV in the binding energy (29% of that one).", "definitions": "A minimum counts if the guest has pulled none of the sheet's atoms from its place and lies within 3.3 Å of the defect's axis, or else only where no other was found. A landing is the lowest such one that an atom dropped from that side relaxed into, which can lie within the sheet, or at which the proposed paths stopped at over 2.2 Å from the middle on that side, if the way from there has the same top. A barrier is the path's top over that landing, so it leaves out the energy to get away again afterwards. The binding energy is the free atom's and the empty sheet's, less that of the deepest minimum that counts, which needn't lie on the path. A height is over the sheet's middle plane, as that lies about the atom. The solid metal is hcp Re.", "empty_sheet": {"cell": "Mo26Se54", "unstrained_lattice_constant_A": 3.304, "faces_are_alike": true, "widest_straight_channel_radius_to_the_nuclei_A": 1.9, "cell_moment_muB": {"r²SCAN+rVV10": 4.0, "HSE06+rVV10": 4.0, "rev-vdW-DF2": 4.0, "RPBE": 4.0}, "highest_filled_and_lowest_empty_level_from_the_upper_vacuum_eV": {"r²SCAN+rVV10": [-5.33, -4.96], "HSE06+rVV10": [-5.62, -4.79]}, "about": "This is the lowest form that was found from starts near the plain cut. One whose atoms have hopped to other sites could be lower.", "largest_move_as_the_opening_relaxed_A": 0.11}, "free_atom_moment_muB": {"r²SCAN+rVV10": 5.0, "HSE06+rVV10": 5.0, "rev-vdW-DF2": 5.0, "RPBE": 5.0}, "outcome": "From above the atom relaxes as far as it does from below, so no barrier was found on the way in. What holds it back is the depth of its minimum.", "energies": {"barrier_from_above_eV": {"r²SCAN+rVV10": 0.0}, "binding_energy_eV": {"r²SCAN+rVV10": 12.15, "HSE06+rVV10": 12.4, "rev-vdW-DF2": 12.04, "RPBE": 10.87}, "deepest_minimum_over_the_solid_metal_eV": {"r²SCAN+rVV10": -4.19}}, "agreement": {"binding_energy": "The 4 functionals span 1.53 eV (13% of r²SCAN+rVV10's value), and agree on the sign."}, "landing_from_above": {"height_A": 0.0, "nearest_neighbours_A": {"Se": [2.5, 2.5, 2.5, 2.5, 2.5, 2.5]}, "guest_hirshfeld_moment_muB": 0.32, "guest_bader_charge_e": 0.72, "largest_move_of_a_sheet_atom_A": 0.09, "cell_moment_muB": {"r²SCAN+rVV10": 1.0, "HSE06+rVV10": 1.0, "rev-vdW-DF2": 1.0, "RPBE": 1.0}, "highest_filled_and_lowest_empty_level_from_the_upper_vacuum_eV": {"r²SCAN+rVV10": [-4.24, -4.02], "HSE06+rVV10": [-4.4, -3.89]}}, "structures": {"about": "Cartesian positions in Å, from r²SCAN+rVV10, of the guest and of 24 of the sheet's atoms about its way.", "cell": [[14.866, 8.583, 0.0], [-14.866, 8.583, 0.0], [0.0, 0.0, 17.0]], "empty": ["Mo 3.31 0.01 0.00", "Se 4.94 -0.96 1.66", "Se 4.94 -0.96 -1.66", "Se -3.25 1.88 1.64", "Se -3.25 1.88 -1.64", "Se 1.57 -0.91 1.59", "Se 1.57 -0.91 -1.59", "Mo -1.61 2.92 0.00", "Se 0.03 1.91 1.59", "Se 0.03 1.91 -1.59", "Mo 1.69 2.92 0.00", "Se 3.31 1.91 1.66", "Se 3.31 1.91 -1.66", "Mo -1.68 -2.93 0.00", "Se 0.00 -3.82 1.66", "Se 0.00 -3.82 -1.66", "Mo 1.65 -2.88 0.00", "Se 3.30 -3.80 1.66", "Se 3.30 -3.80 -1.66", "Se -4.98 -0.98 1.67", "Se -4.98 -0.98 -1.67", "Mo -3.33 -0.07 0.00", "Se -1.64 -0.98 1.59", "Se -1.64 -0.98 -1.59"], "landing_from_above": ["Re -0.01 0.00 0.00", "Mo 3.32 0.02 0.00", "Se 4.96 -0.95 1.66", "Se 4.96 -0.95 -1.66", "Se -3.31 1.91 1.66", "Se -3.31 1.91 -1.66", "Se 1.64 -0.94 1.63", "Se 1.64 -0.94 -1.63", "Mo -1.67 2.86 0.00", "Se 0.00 1.89 1.63", "Se 0.00 1.89 -1.63", "Mo 1.67 2.87 0.00", "Se 3.31 1.91 1.66", "Se 3.31 1.91 -1.66", "Mo -1.65 -2.88 0.00", "Se 0.00 -3.82 1.66", "Se 0.00 -3.82 -1.66", "Mo 1.64 -2.88 0.00", "Se 3.30 -3.81 1.66", "Se 3.30 -3.81 -1.66", "Se -4.96 -0.95 1.66", "Se -4.96 -0.95 -1.66", "Mo -3.32 0.01 0.00", "Se -1.64 -0.95 1.64", "Se -1.64 -0.95 -1.63"]}, "run_times": ["relaxation with r²SCAN+rVV10 in our DFT code (3 atoms): 7 s on 8 vCPUs (AMD EPYC).", "starting structures, relaxed by the learned potential PET-MAD-S 1.6 (80 atoms): 45 s on 4 vCPUs (AMD EPYC).", "r²SCAN+rVV10 relaxations in our DFT code, with searches for lower electronic states, 25 runs (80 to 81 atoms): 198 to 2,093 s each on 16 vCPUs (AMD EPYC, Intel Xeon).", "a search for resting places and paths, by the learned potential PET-MAD-S 1.6 (81 atoms): 177 s on 8 vCPUs (Intel Xeon).", "single points in our DFT code, with searches for lower electronic states, by r²SCAN+rVV10, rev-vdW-DF2, RPBE, 3 runs (1 to 81 atoms): 41 to 1,936 s each on 16 vCPUs (AMD EPYC, Intel Xeon).", "HSE06+rVV10 single point in our DFT code, started from r²SCAN+rVV10's, with searches for lower electronic states (81 atoms): 38 s on one H100.", "HSE06+rVV10 single point in our DFT code, started from r²SCAN+rVV10's, with searches for lower electronic states, 2 runs (1 to 80 atoms): 19 to 81 s each on one H200.", "r²SCAN+rVV10 relaxation of the solid metal in our DFT code (2 atoms): 11 s on 8 vCPUs (AMD EPYC)."]}